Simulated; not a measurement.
{"formula": "Sr2Co2O5", "space_group": "P4/mmm", "property": "electric field gradients and quadrupole couplings", "method": {"name": "r²SCAN+U (U = 2.3 eV on Co)", "program": "dft", "known_error": "In our tests on 74 crystals, none a known magnet or with a U, 83 quadrupole couplings lay typically 10% from the measured ones, but small ones can be far off, and in four salts with nearly degenerate d orbitals Fe's Mössbauer splittings were mostly 1.6 to 3 times too large."}, "notes": ["The gradients are for atoms at rest. Vzz is the tensor's principal value of largest size. A coupling is the size of eQVzz/h, for the isotope's tabulated quadrupole moment Q (Stone, IAEA, INDC(NDS)-0833, 2021). A site's number counts its element's sites in the structure's order.", "The gradients are those of the magnetic state, whose order, uneven filling of the orbitals or slight distortion can give a site a gradient or an asymmetry that the structure's symmetry forbids. Where it makes a site's atoms differ, the largest is given. An NQR line leaves out the hyperfine field of that order, which would split it.", "The remaining notes are on the crystal's structure and ground state.", "In our tests on oxides, the gap in r²SCAN with a U missed measured ones by 0.5 eV on average, and was about as often too wide as too narrow.", "r²SCAN+U can choose the wrong magnetic order, or give one to a crystal that really has none."], "caution": "Some of these results are doubtful; see the notes after them.", "values": {"sites": {"Sr": {"Vzz_1e21_V_per_m2": -4.52, "asymmetry": 0.82, "isotope": "87Sr", "quadrupole_coupling_size_MHz": 33.3, "highest_NQR_line_MHz": 5.24}, "Co1": {"Vzz_1e21_V_per_m2": 6.18, "asymmetry": 0.04, "Vzz_axis": "towards a neighbouring O", "isotope": "59Co", "quadrupole_coupling_size_MHz": 62.8, "highest_NQR_line_MHz": 13.4}, "Co2": {"Vzz_1e21_V_per_m2": 14.7, "asymmetry": 0.35, "Vzz_axis": "at 74° to its shortest bond (to O)", "isotope": "59Co", "quadrupole_coupling_size_MHz": 149, "highest_NQR_line_MHz": 31.6}, "O1": {"Vzz_1e21_V_per_m2": 5.07, "asymmetry": 0.0, "isotope": "17O", "quadrupole_coupling_size_MHz": 3.14, "highest_NQR_line_MHz": 0.942}, "O2": {"Vzz_1e21_V_per_m2": 10.2, "asymmetry": 0.86, "isotope": "17O", "quadrupole_coupling_size_MHz": 6.3, "highest_NQR_line_MHz": 1.71}}}, "structure": {"cell": {"a": 5.57, "c": 3.619}, "sites": [["Sr", "2e", 0, 0.5, 0.5], ["Co", "1a", 0, 0, 0], ["Co", "1c", 0.5, 0.5, 0], ["O", "1b", 0, 0, 0.5], ["O", "4j", 0.2667, 0.2667, 0]], "relaxed_in": "r²SCAN+U (U = 2.3 eV on Co)", "starting_structure": "a calculated one from the Materials Project"}, "ground_state": {"method": "r²SCAN+U", "program": "dft", "energy_above_hull_meV_per_atom": 32, "magnetic_order": "antiferromagnetic", "kind_of_order_is_decided_in_this_method": false}, "notes_on_the_results": {"notes": ["By Löwdin's projections, Co1's d orbitals hold 6.89 electrons, and dxy + dx²−y² − (dxz + dyz)/2 − dz² is +0.61, with z along the axis of Vzz; Co2's d orbitals hold 7.15 electrons, and dxy + dx²−y² − (dxz + dyz)/2 − dz² is −0.01, with z along the axis of Vzz. These counts move charge from anions to cations, so they compare only between sites with like neighbours, and to about 0.03 electron. A positive imbalance makes Vzz more positive, but uneven p orbitals, which aren't counted, often outweigh it.", "Where the asymmetry is near 1, Vzz's sign and axis say little.", "The remaining notes are on the crystal's structure and ground state.", "Another structure of this formula, one from the Materials Project in space group Pnma, lies 31 meV per atom below the crystal.", "The electrons with a U may settle in several states, and this is the lowest that a search found in this cell."]}, "run_times": {"this_property": ["r²SCAN+U single point with electric field gradients (18 atoms, 200 k-points, spin-polarised): 46 s on 16 vCPUs (Intel Xeon).", "r²SCAN+U single point (18 atoms, 200 k-points, spin-polarised): 53 s on 16 vCPUs (Intel Xeon).", "Together these used 26 vCPU-minutes."]}}